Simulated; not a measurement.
{"formula": "Sc2AlF9", "space_group": "P-3m1", "property": "lattice thermal conductivity", "of": {"temperature_K": 300}, "method": {"name": "harmonic phonons by finite displacements in r²SCAN", "program": "Our DFT code for the forces and phonopy 4.13 for the interpolation, with our own scripts for the force constants and sums", "known_error": "In our tests of r²SCAN, 11 of 136 crystals with a measured structure had an imaginary mode, and in 7 crystals whose lowest mode was at 20i to 73i cm⁻¹, VASP's lay within 9 cm⁻¹ of it."}, "notes": ["The remaining notes are on the crystal's structure and ground state.", "The gap of a halide in r²SCAN is typically 25 to 35% too narrow, by our tests."], "caution": "Some of these results are doubtful; see the notes after them.", "structure": {"cell": {"a": 5.486, "c": 6.748}, "sites": [["Sc", "2d", "1/3", "2/3", 0.3188], ["Al", "1a", 0, 0, 0], ["F", "3f", 0.5, 0, 0.5], ["F", "6i", 0.1561, 0.8439, 0.1531]], "relaxed_in": "r²SCAN", "starting_structure": "a calculated one, made by putting other elements into a structure from the Materials Project or the Crystallography Open Database and relaxing it with the learned potential PET-OMat"}, "values": {"conductivity_W_per_m_K": null}, "ground_state": {"method": "r²SCAN", "program": "our DFT code", "energy_above_hull_meV_per_atom": 6, "magnetic_order": "none"}, "notes_on_the_results": {"notes": ["No conductivity was calculated, since the Boltzmann equation needs every phonon to be real.", "There are imaginary modes at 2 of the 4 wavevectors that were calculated. The lowest calculated mode is 35i cm⁻¹ at A. It has 100% of its kinetic energy on F, and moves the atoms mostly perpendicular to c. F moves furthest. So the crystal would distort at 0 K, unless zero-point motion prevents it. Heat can make such a structure stable, which harmonic phonons can't show."]}, "run_times": {"this_property": ["Our DFT code, r²SCAN single point, 13 runs (12 atoms, 72 k-points): 8 to 24 s each on 4 vCPUs (AMD EPYC), summing to 4.5 min.", "Our DFT code, r²SCAN single point, 28 runs (24 atoms, 36 k-points): 8 to 14 s each on 16 vCPUs (AMD EPYC), summing to 4.8 min.", "Our DFT code, r²SCAN DFPT permittivity and Born charges with their ground state (12 atoms, 72 k-points, further k-points of its own for the field's response): 7 s on 16 vCPUs (AMD EPYC).", "phonopy, phonon spectrum and thermal properties from given force constants (12 atoms): 7 s on 4 vCPUs (Intel Xeon).", "phonopy, phonon density of states from given force constants (12 atoms): 3 s on 4 vCPUs (Intel Xeon).", "Together these used 98 vCPU-minutes."]}}